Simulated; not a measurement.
{"formula": "SnNb3(PO4)6", "space_group": "R3", "property": "Mössbauer parameters", "of": {"nucleus": "119Sn"}, "method": {"name": "r²SCAN", "program": "dft", "known_error": "In our tests its isomer shifts missed 27 measured ones by 0.12 mm/s on average, and its splittings were typically a quarter off, and too large for tin(II)."}, "notes": ["The parameters are for atoms at rest. Velocities are for the γ ray of 23.87 keV. The splitting has the sign of eQVzz, for the excited level's tabulated quadrupole moment Q of −132 mb (Stone, IAEA, INDC(NDS)-0833, 2021).", "The hyperfine field rests on the calculated magnetic order, leaves out its orbital and dipolar parts, and isn't given as a value. At Sb in Pd₂MnSb it was 15% too large (Phys. Rev. C 13, OSTI 7362589).", "The isomer shift is against CaSnO₃ or SnO₂, from the density at the nucleus by a straight line that is fitted to the measured shifts of 27 sites. How well it ranks similar crystals hasn't been tested.", "Spin–orbit coupling is left out, which can move the gradients at and beside Sn. In our tests it moved some heavy elements' by next to nothing, and Bi's in Bi₂Se₃ by over half.", "The gradients are those of the magnetic state, whose order, uneven filling of the orbitals or slight distortion can give a site a gradient or an asymmetry that the structure's symmetry forbids.", "The remaining notes are on the crystal's structure and ground state.", "r²SCAN can choose the wrong magnetic order, or give one to a crystal that really has none."], "caution": "The crystal's structure or ground state is in some doubt; see the notes after the results.", "values": {"sites": {"Sn": {"isomer_shift_mm_per_s": -0.38, "quadrupole_splitting_mm_per_s": -0.06, "Vzz_1e21_V_per_m2": 0.76, "asymmetry": 0, "Vzz_axis": "along c", "contact_hyperfine_field_T": null}}}, "structure": {"cell": {"a": 8.706, "c": 22.192}, "sites": [["Sn", "3a", 0, 0, -0.0005], ["Nb", "3a", 0, 0, 0.216], ["Nb", "3a", 0, 0, 0.4991], ["Nb", "3a", 0, 0, 0.7143], ["P", "9b", 0.0049, 0.2839, 0.1056], ["P", "9b", 0.0022, 0.7153, 0.6076], ["O", "9b", 0.0101, 0.8211, 0.5512], ["O", "9b", 0.0092, 0.819, 0.2651], ["O", "9b", 0.0484, 0.2138, 0.7636], ["O", "9b", 0.0589, 0.2152, 0.0513], ["O", "9b", 0.1546, 0.4757, 0.1162], ["O", "9b", 0.158, 0.4789, 0.8291], ["O", "9b", 0.1637, 0.707, 0.3297], ["O", "9b", 0.1773, 0.7184, 0.6123]], "relaxed_in": "r²SCAN", "starting_structure": "a guess, made by putting other elements into another crystal's structure, and relaxing or resizing it with learned potentials"}, "ground_state": {"method": "r²SCAN", "program": "dft", "energy_above_hull_meV_per_atom": 0, "magnetic_order": "ferromagnetic"}, "notes_on_the_results": {"notes": ["At Sn the calculation gives a contact hyperfine field of +1.7 T, counted as positive along the crystal's net spin moment.", "By Löwdin's projections, Sn's valence shell holds 0.73 s and 1.36 p electrons, of which the p orbital along the axis of Vzz holds 0.45 electrons, and the two across it 0.45 each on average. These counts move charge from anions to cations, so they compare only between sites with like neighbours, and to about 0.03 electron. In our tests an imbalance of under 0.2 electron followed the gradient poorly. In a few test crystals an s electron was worth about +3.6 mm/s of shift, and a p electron −0.4.", "The remaining notes are on the crystal's structure and ground state.", "Without a U, the gap in r²SCAN of a compound with moments on an open d shell can be several times too narrow."]}, "run_times": {"this_property": ["r²SCAN single point with electric field gradients (34 atoms, 98 k-points, spin-polarised): 76 s on 16 vCPUs (AMD EPYC).", "r²SCAN single point (34 atoms, 98 k-points, spin-polarised): 82 s on 16 vCPUs (AMD EPYC).", "Together these used 42 vCPU-minutes."]}}